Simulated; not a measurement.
{"fragment": "Al(CH3)F2", "formula": "AlCH3F2", "face": "Mo(321)", "about": "Part of a network of reactions for the thermal atomic layer deposition of Mo on itself. The slab was cut from the crystal at rev-vdW-DF2's lattice (a = 3.149 Å), and is 8.2 Å thick, with its lowest 45% of atoms held. It has narrow (110) terraces, between close-packed steps. In rev-vdW-DF2's tests of this slab with Cl, CO and an adatom, a finer k-mesh than the energies' moved an energy of adsorption by up to 0.02 eV (0.9%), a wider cell (where the site was the same) by 0.010 eV (0.5%), and more held layers by 0.007 eV (0.4%), where the percentages are of those energies' mean size.", "method": "Plane-wave PAW DFT. rev-vdW-DF2 made the structures and vibrations, from starts that learned potentials proposed, and r²SCAN+rVV10, optB88-vdW and RPBE are single points on those structures. optB88-vdW is close kin to rev-vdW-DF2, so their agreement shows little, and RPBE has no dispersion, so it binds large fragments too weakly. A star marks what is adsorbed. Each fragment is alone in its cell on a clean face, where a film that grows is crowded and rough. Energies are electronic, with no zero-point energy unless they say so. The slab is Mo66, with its lowest 30 atoms held, in a cell of 1.11 nm² by 25 Å, with a dipole correction. Its k-mesh is 2×2 shifted for structures and 3×3 for energies, which are extrapolated from a Gaussian smearing of 0.2 eV. Each energy had a search for lower electronic states. rev-vdW-DF2's also tested for a magnet, and the other methods have spin only where it found one. Free molecules and solids were relaxed in rev-vdW-DF2 too, in cells and meshes of their own, and each method has one cutoff for them and the slab. Atoms count as bonded within 1.22 times the sum of their covalent radii plus 0.1 Å, and hollows of different stacking aren't told apart. Wavenumbers are with the slab held still, so by the reduced mass the stretch of a bond to one of its atoms is too low, by up to about half where that atom is much the lighter.", "search": "The learned potential PET-MAD relaxed 112 starts, which were made by docking it at random sites. It then tried 64 changes to the lowest. Another learned potential relaxed 144 more starts. DFT relaxed 5 of the proposed structures.", "known_errors": ["Against 9 binding energies of H, O and small molecules on Ru, Rh and Ir, derived from measurements, the mean absolute error was 0.33 eV (29% of the mean size) in rev-vdW-DF2, 0.49 (43%) in r²SCAN+rVV10, 0.33 (29%) in optB88-vdW and 0.29 (25%) in RPBE. In rev-vdW-DF2, all of them were too strong. RPBE's error is mostly that of NH₃ and two alkanes, which it binds too weakly or not at all. In rev-vdW-DF2, 7 differences between them of over 0.2 eV (0.61 on average) were 25% off, and 100% had the right sign. So rev-vdW-DF2 missed our pass mark (0.2 eV and 25%, with differences under 50% off and 85% right in sign). Trends between faces are barely tested. No measured case had a halogen, a precursor or a large ligand, or was on Mo or a compound.", "In all 26 whole reactions that were checked against tabulated enthalpies (of metal halides, carbonyls and RuO₄), all four methods put the way from the gaseous precursor to the film too far uphill, by a mean 1.6 to 1.9 eV a molecule (47% to 57% of the mean size). Their spread doesn't show this error, and how it's shared among the steps is unknown.", "A random 75 early fragments were searched again, about three times as hard and from another seed. In rev-vdW-DF2 that found a state over 0.1 eV lower (3% of a mean formation energy) in 6 of them, by at most 0.8 eV. The larger ones among them had had about 50 to 65 starts on PET-MAD, where later ones have 112."], "first_starts_that_became_something_else_on_PET-MAD": {"AlF2* + CH3*": 2}, "adsorption_energy_eV": {"reaction": "Al(CH3)F2(g) → Al(CH3)F2*", "rev-vdW-DF2": -2.4, "r²SCAN+rVV10": -2.83, "optB88-vdW": -2.41, "RPBE": -1.57, "range": "1.26 eV, 55% of their mean size (0.43 eV without RPBE)", "signs": "agree"}, "formation_energy_eV": {"reaction": "Al(solid) + CH4(g) + 2 HF(g) → Al(CH3)F2* + 1.5 H2(g)", "rev-vdW-DF2": -4.45, "r²SCAN+rVV10": -4.86, "optB88-vdW": -4.75, "RPBE": -3.45, "range": "1.41 eV, 32% of their mean size (0.41 eV without RPBE)", "signs": "agree"}, "desorption": {"about": "Whole, by detailed balance with an ideal gas, assuming that every collision sticks with no barrier, on 15 sites a nm². It may react sooner. The adsorbate's atoms vibrate harmonically on a rigid slab, with imaginary modes and those under 50 cm⁻¹ raised to that, which understates the entropy of what is loosely bound.", "°C": [200, 300, 400], "rev-vdW-DF2_zero_point_change_on_adsorbing_eV": 0.0, "free_energy_of_adsorption_at_10_Pa_eV": {"rev-vdW-DF2": [-1.08, -0.81, -0.55], "r²SCAN+rVV10": [-1.51, -1.25, -0.98], "optB88-vdW": [-1.09, -0.82, -0.56], "RPBE": [-0.25, 0.01, 0.28]}, "log10_rate_constant_per_s": {"rev-vdW-DF2": [-7.5, -3.2, -0.2], "r²SCAN+rVV10": [-12.2, -7.1, -3.5], "optB88-vdW": [-7.6, -3.3, -0.3], "RPBE": [1.2, 4.0, 5.9], "range": [13.4, 11.1, 9.4], "range_without_RPBE": [4.7, 3.9, 3.3]}}, "in_rev-vdW-DF2": {"bonded": "Al to 4 Mo; F to 1 Mo (×2)", "bonds_to_the_slab_Å": {"Al1–Mo(s)": [2.83, 2.91, 3.1, 3.19], "F6–Mo(s)": [2.14], "F7–Mo(s)": [2.14]}, "own_bonds_Å": {"Al1–C2": 1.97, "C2–H3": 1.1, "C2–H4": 1.1, "C2–H5": 1.1, "Al1–F6": 1.83, "Al1–F7": 1.83}, "bader_charge_e": -0.47, "bader_charges_e": {"Al1": 1.92, "C2": -0.7, "H3": 0.01, "H4": -0.01, "H5": -0.01, "F6": -0.84, "F7": -0.83}, "work_function_eV": {"clean": 4.45, "with_it": 4.68}, "d_band_centre_of_the_bonded_atoms_when_clean_eV": -0.18, "largest_move_of_a_slab_atom_Å": 0.14, "wavenumbers_cm-1": "51 92 99 115 148 153 182 229 312 363 459 466 615 636 646 1158 1381 1385 2909 2988 2993", "poses_and_their_eV_above_it_on_the_structures_mesh": [["Al to 4 Mo; F to 1 Mo (×2)", 0.0], ["Al to 5 Mo; C to 1 Mo; F to 1 Mo (×2)", 0.02], ["Al to 4 Mo; C to 1 Mo; F to 1 Mo", 0.05], ["Al to 5 Mo; C to 2 Mo; F to 1 Mo (×2)", 0.14]], "structure_Å": "Al1 0.00 0.00 1.39; C2 0.97 1.08 2.72; H3 0.64 0.78 3.73; H4 2.06 0.92 2.65; H5 0.78 2.15 2.60; F6 0.19 -1.75 1.89; F7 -1.76 -0.05 1.91; Mo(s) -0.40 -0.09 -1.41; Mo(s) 0.56 2.32 -0.72; Mo(s) -0.31 -2.79 0.08; Mo(s) -2.43 -0.86 0.04"}, "run_times": ["a search for a fragment's poses with the learned potential PET-MAD (73 atoms): 346 s on 16 vCPUs (AMD EPYC).", "relaxations with a learned potential, and not DFT (73 atoms): 31 s on one shared H100.", "rev-vdW-DF2 relaxation of a slab, 6 runs (66 to 73 atoms): 29 to 343 s each on 16 vCPUs (AMD EPYC, Intel Xeon).", "rev-vdW-DF2 single point on a slab, with a search for lower electronic states, 4 runs (66 to 73 atoms): 16 to 1,265 s each on 16 vCPUs (AMD EPYC, Intel Xeon).", "r²SCAN+rVV10 single point on a slab, with a search for lower electronic states, 2 runs (66 to 73 atoms): 117 to 231 s each on 16 vCPUs (AMD EPYC, Intel Xeon).", "optB88-vdW single point on a slab, with a search for lower electronic states, 2 runs (66 to 73 atoms): 36 to 107 s each on 16 vCPUs (AMD EPYC, Intel Xeon).", "RPBE single point on a slab, with a search for lower electronic states, 2 runs (66 to 73 atoms): 34 to 67 s each on 16 vCPUs (AMD EPYC).", "rev-vdW-DF2 force constants of an adsorbate by finite differences in the DFT code, 2 runs (73 atoms): 504 to 543 s each on 16 vCPUs (Intel Xeon)."]}